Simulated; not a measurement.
{"formula": "Sc6FeTe2", "space_group": "P-62m", "property": "Bader charges", "method": {"name": "r²SCAN, with Bader's analysis of the density", "program": "our DFT code", "known_error": "In our tests on over 100 crystals, our DFT code's and VASP's mean charges of an element differed by 0.01 e in the median, and by about 0.3 e at most, in perchlorates, where our DFT code's match a calculation with all the electrons."}, "notes": ["Sites are numbered by element in the order of the structure's list, and are given only where an element's atoms differ by 0.05 e or more.", "A Bader charge is not an oxidation state: in a salt it's usually smaller, and in an alloy it also counts how the atoms share the space.", "Our own script averages the atoms' charges, and gives any maximum of the density on a bond between two like atoms of a non-metal or metalloid to those atoms.", "Electrons between the atoms, as in an electride, count as an atom's unless the density has a maximum there.", "The values leave out spin–orbit coupling.", "The remaining notes are on the crystal's structure and ground state.", "r²SCAN can give a metal moments that are too large, or that the real one lacks, and can choose the wrong order."], "structure": {"cell": {"a": 7.71, "c": 3.853}, "sites": [["Sc", "3f", 0.3905, 0, 0], ["Sc", "3g", 0.7645, 0, 0.5], ["Fe", "1a", 0, 0, 0], ["Te", "2d", "1/3", "2/3", 0.5]], "relaxed_in": "r²SCAN", "starting_structure": "a calculated one from the Materials Project"}, "values": {"mean_charges_e": {"Sc": 1.18, "Fe": -3.38, "Te": -1.86}, "charges_of_unlike_sites_e": {"Sc1": 1.22, "Sc2": 1.15}, "mean_basin_volumes_Å3": {"Sc": 14.5, "Fe": 36.5, "Te": 37.5}}, "ground_state": {"method": "r²SCAN", "program": "our DFT code", "energy_above_hull_meV_per_atom": 0, "magnetic_order": "ferromagnetic"}, "run_times": {"this_property": ["Our DFT code, r²SCAN single point with Bader charges (9 atoms, 624 k-points, spin-polarised): 87 s on 4 vCPUs (AMD EPYC)."]}}